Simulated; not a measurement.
{"formula": "LaAu3F12", "space_group": "R-3c", "property": "effective masses", "method": {"name": "r²SCAN without spin–orbit coupling or phonons, as the bare bands' conductivity masses, averaged over each edge's carriers at 300 K", "program": "The DFT code and BoltzTraP2 26.3.1"}, "notes": ["A carrier's mass is the harmonic mean over directions.", "The distance to the next band is the least at one k-point, among the states within 0.1 eV of the edge.", "Spin–orbit coupling on its heavy atoms can change the masses markedly.", "Coordinates of k are in the reciprocal axes of the conventional cell.", "The remaining notes are on the crystal's structure and ground state.", "In our tests on compounds of Rh, Ir, Pd, Pt or Au with oxygen or a halogen, the gap in r²SCAN was typically 30 to 50% narrower than HSE06's, which may itself be too wide.", "With spin–orbit coupling a gap in r²SCAN is usually too narrow, so it needn't be nearer the real one than the gap without."], "caution": "Some of these results are doubtful; see the notes after them.", "values": {"electron_mass_mₑ": 8.8, "electron_masses_by_direction_mₑ": {"in the ab plane": 12, "along c": 5.9}, "electron_density_of_states_mass_mₑ": 16, "effective_density_of_conduction_states_at_300_K_per_cm3": 1.6e+21, "conduction_bottom_at": "Γ", "distance_to_the_next_conduction_band_eV": 0.0, "hole_mass_mₑ": 14, "hole_masses_by_direction_mₑ": {"in the ab plane": 18, "along c": 9.9}, "hole_density_of_states_mass_mₑ": 14, "effective_density_of_valence_states_at_300_K_per_cm3": 1.3e+21, "valence_top_at": "Γ", "distance_to_the_next_valence_band_eV": 0.0}, "structure": {"cell": {"a": 10.627, "c": 16.326}, "sites": [["La", "6a", 0, 0, 0.25], ["Au", "18e", 0.412, 0, 0.25], ["F", "18e", 0.2284, 0, 0.25], ["F", "18e", 0.5913, 0, 0.25], ["F", "36f", 0.0143, 0.1628, 0.8612]], "relaxed_in": "r²SCAN", "starting_structure": "a measured one from the Crystallography Open Database"}, "ground_state": {"method": "r²SCAN", "program": "dft", "energy_above_hull_meV_per_atom": 0, "magnetic_order": "none"}, "notes_on_the_results": {"notes": ["With spin–orbit coupling the conduction bottom is at a point near k = (0.42, 0.42, 0), so the electrons' masses may differ from these.", "With spin–orbit coupling the valence top is at a point near k = (0, 0, 0.25), so the holes' masses may differ from these.", "The remaining notes are on the crystal's structure and ground state.", "The ground state's band edges weren't searched for again with spin–orbit coupling, so its gap with that may be too wide."], "on_the_method": {"known_error": "We have no test on bands as narrow as its electrons' and holes', whose masses depend strongly on the functional, and whose real carriers often hop as small polarons."}}, "run_times": {"this_property": ["r²SCAN single point with band energies, 5 runs (32 atoms, 3×3×3 k-mesh): from 10 s (bands at 16 k-points) to 56 s (bands at 320 k-points) on 16 vCPUs (AMD EPYC), summing to 3.2 min.", "BoltzTraP2, band interpolation and Boltzmann transport (32 atoms, 18 bands, 278 irreducible k-points): 8 s on 4 vCPUs (AMD EPYC).", "Together these used 53 vCPU-minutes."]}}